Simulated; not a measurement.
{"series": "Exchange of iPr-fmd in In(iPr-fmd)3 with a co-reactant, in the gas", "what_changes": "the co-reactant", "about": "These values are gathered from the members' own records, and the series may have further members that aren't given here. A pair of members is compared in the methods that have both. The methods disagree on it if two put it in opposite orders, each by more than any stated margin, and it's otherwise too close to tell if one is within that margin. Signs are counted likewise. A percentage is null where the mean size is within the margin. Agreement between methods doesn't show that they're right.", "quantities": [{"quantity": "the reaction's enthalpy at 298 K, in kJ/mol", "methods_and_checks": ["Single points, in Gaussian bases, on PBE0-D3(BJ) structures, with shared vibrational and spin–orbit terms. CCSD(T) is in a triple-zeta basis, with MP2's correction to quadruple zeta. A member may never have been made. The check that follows covers only the members that are marked as within it. On 30 measured exchange enthalpies (nearly all the mean, per ligand, of replacing all of a centre's halides, methyls or hydrides with HF or water), ωB97M-V is off by a mean of 5 kJ/mol (11%), and passes the marks that were set beforehand."], "members": [{"member": "HF, which leaves F on the centre and gives H–iPr-fmd", "ωB97M-V": 9.5, "PBE0-D3(BJ)": 6.0, "r²SCAN-D4": -0.9, "ωB97M(2)": 9.8}, {"member": "NH3, which leaves NH2 on the centre and gives H–iPr-fmd", "ωB97M-V": 84.3, "PBE0-D3(BJ)": 78.8, "r²SCAN-D4": 80.8, "ωB97M(2)": 84.5}, {"member": "H2O, which leaves OH on the centre and gives H–iPr-fmd", "ωB97M-V": 57.0, "PBE0-D3(BJ)": 52.6, "r²SCAN-D4": 48.8, "ωB97M(2)": 55.4}], "agreement": {"margin": 4.0, "all methods": {"on_each_member's_sign": {"agree": 2, "disagree": 0, "too_close_to_tell": 1}, "on_each_pair's_order": {"agree": 3, "disagree": 0}}, "PBE0-D3(BJ) against ωB97M-V": {"on_each_member's_sign": {"agree": 3, "disagree": 0}, "on_each_pair's_order": {"agree": 3, "disagree": 0}, "mean_difference": -4.47, "mean_absolute_difference_as_percent_of_the_mean_size": 8.9, "mean_absolute_difference_in_changes_between_members_as_percent_of_their_mean_size": 2.7}, "r²SCAN-D4 against ωB97M-V": {"on_each_member's_sign": {"agree": 2, "disagree": 0, "too_close_to_tell": 1}, "on_each_pair's_order": {"agree": 3, "disagree": 0}, "mean_difference": -7.37, "mean_absolute_difference_as_percent_of_the_mean_size": 14.7, "mean_absolute_difference_in_changes_between_members_as_percent_of_their_mean_size": 9.2}, "ωB97M(2) against ωB97M-V": {"on_each_member's_sign": {"agree": 3, "disagree": 0}, "on_each_pair's_order": {"agree": 3, "disagree": 0}, "mean_difference": -0.367, "mean_absolute_difference_as_percent_of_the_mean_size": 1.4, "mean_absolute_difference_in_changes_between_members_as_percent_of_their_mean_size": 2.5}}}, {"quantity": "the saddle point's enthalpy over the separate reactants at 298 K, in kJ/mol", "methods_and_checks": ["Single points, in Gaussian bases, on PBE0-D3(BJ) structures, with shared vibrational and spin–orbit terms. CCSD(T) is in a triple-zeta basis, with MP2's correction to quadruple zeta. A member may never have been made. The check that follows covers only the members that are marked as within it. A check on 9 measured activation energies (of β-hydride elimination from alkyls of B, Al and Ga, and of the decay of SiH4, Si2H6 and GeH4) missed its marks, as only 5 gave a saddle in PBE0. With ωB97M-V added for such saddles, 9 of the same cases give one, and ωB97M-V is off by a mean of 10 kJ/mol (6.3%), and most on Si2H6, whose saddle lies under its products. Its changes between like molecules are 83% off, and too few are clear for a verdict. Any complex of the two reactants isn't calculated here. Where a Lewis acid meets a base such as NH3 or H2O, the barrier from their complex can be higher by 100 kJ/mol or more."], "members": [{"member": "NH3, which leaves NH2 on the centre and gives H–iPr-fmd", "note": "In enthalpy the saddle lies below the separate products, so parting those takes more than this barrier.", "ωB97M-V": 0.8, "PBE0-D3(BJ)": -8.2, "r²SCAN-D4": -12.3, "ωB97M(2)": 4.4}, {"member": "H2O, which leaves OH on the centre and gives H–iPr-fmd", "note": "PBE0-D3(BJ) gave no saddle here that could be followed down to both sides, so for this barrier the structures and vibrations of the saddle and the reactants are ωB97M-V's. The saddle lies below the separate reactants, which first bind to each other. In enthalpy the saddle lies below the separate products, so parting those takes more than this barrier.", "ωB97M-V": -35.3, "PBE0-D3(BJ)": -38.7, "r²SCAN-D4": -47.4, "ωB97M(2)": -31.5}], "agreement": {"margin": 4.0, "all methods": {"on_each_member's_sign": {"agree": 1, "disagree": 1}, "on_each_pair's_order": {"agree": 1, "disagree": 0}}, "PBE0-D3(BJ) against ωB97M-V": {"on_each_member's_sign": {"agree": 1, "disagree": 0, "too_close_to_tell": 1}, "on_each_pair's_order": {"agree": 1, "disagree": 0}, "mean_difference": -6.2, "mean_absolute_difference_as_percent_of_the_mean_size": 34.3, "mean_absolute_difference_in_changes_between_members_as_percent_of_their_mean_size": 15.5}, "r²SCAN-D4 against ωB97M-V": {"on_each_member's_sign": {"agree": 1, "disagree": 0, "too_close_to_tell": 1}, "on_each_pair's_order": {"agree": 1, "disagree": 0}, "mean_difference": -12.6, "mean_absolute_difference_as_percent_of_the_mean_size": 69.8, "mean_absolute_difference_in_changes_between_members_as_percent_of_their_mean_size": 2.8}, "ωB97M(2) against ωB97M-V": {"on_each_member's_sign": {"agree": 1, "disagree": 0, "too_close_to_tell": 1}, "on_each_pair's_order": {"agree": 1, "disagree": 0}, "mean_difference": 3.7, "mean_absolute_difference_as_percent_of_the_mean_size": 20.5, "mean_absolute_difference_in_changes_between_members_as_percent_of_their_mean_size": 0.6}}}]}